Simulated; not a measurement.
{"material": "amorphous SiO₂/largely crystalline HfO₂ with an oxide layer of Ti", "family": "dipole layers between amorphous silica and largely crystalline hafnia", "design": {"dopant": "Ti", "codopant": null, "share": 50}, "added_cations_1e14_per_cm2": {"Ti": 7.26}, "method": "Learned potentials made this structure. NEP89 quenched the two films, and PET-MAD relaxed them, and then, with every mass set to 25 u, melted the middle of the stack at 5000 K, held it at 3200 K for 4.5 ps, cooled it to 1400 K in 9 ps and then to 100 K, and relaxed it. r²SCAN at 500 eV (PAW, Γ point, dipole correction) then relaxed it for up to 12 steps, towards 0.12 eV/Å. Atoms tagged 0 stayed where the potentials put them, and those tagged 2 moved as one body. The undoped stacks' and crystalline oxides' values were calculated beforehand in the DFT code, with the same PAW files. A threshold shift is the vacuum step of a blank, which is the same stack with a layer of HfO₂, less this stack's.", "check_against_measurements": "This method missed its check: for six elements, differences between mean shifts were 0.32 V off, where 0.25 was allowed and predicting no change gives 0.44. That supports a large change's direction, and not its size. The other quantities are unchecked. Measured with Ti alone, in other stacks: about +0.25 V for 1 nm of its oxide (Maeng et al., Applied Physics Letters 96, 082905, 2010).", "limits": "There is no silicon channel, gate metal or fixed charge, and the layer was put at the interface by hand. The potentials have no explicit long-range electrostatics. PET-MAD's energies favour large dipoles more than r²SCAN's do, so it probably exaggerates differences between layers. The slab's free faces can set its gap. The melt's height is fixed by an assumed volume for each oxide, which the added thickness mostly repeats.", "note": "This is one small glass. Its step scatters from glass to glass by 0.6 to 1.2 V, depending on the layer, so only the mean of many is a prediction. A state's shares are as the DFT code divides it among the atoms, and another division would give other shares.", "zero_of_the_shifts": "The blank only adds HfO₂ to HfO₂, which should shift nothing, yet its vacuum step lies 0.26 ± 0.05 V from that of the stack with no layer, for an unknown cause. So the zero of these shifts is unsure by about that much, and those from the blank were mostly more negative than the measured ones. This layer's mean shift is negative from the blank and positive from the stack with no layer, so the calculation doesn't show which way it moves a threshold.", "threshold_shift_of_all_cells_V": {"mean": -0.029, "standard_error": 0.062, "cells": 127, "mean_from_the_stack_with_no_layer": 0.234}, "r2SCAN": {"vacuum_step_hafnia_less_silica_eV": -1.135, "slab_gap_eV": 2.627, "highest_filled_state_shares": {"O": 0.94, "Si": 0.0, "Hf": 0.03, "Ti": 0.03}, "lowest_empty_state_shares": {"O": 0.21, "Si": 0.0, "Hf": 0.03, "Ti": 0.76}, "threshold_shift_V": -0.154, "largest_force_left_eV_per_angstrom": 0.118, "dopants": {"Ti": {"effective_coordination_number": 4.38, "oxygen_bond_angstrom": 1.882, "share_of_its_oxygens_on_Si": 0.23, "share_of_its_oxygens_on_Hf": 0.67}}, "Si_O_Si_bridges": 43, "oxygens_on_one_Si": 10, "O_O_bonds": 0}, "structure_from_the_learned_potentials": {"cell_angstrom": [10.5, 10.5, 29.0], "elements": "O O O Si O Si Si Si Si O O O Si O O Si O O Si O Si O O Si O Si O Si O Si O O O O O Si O O Si O Si O O O O O O Si O O O O O O O Si O Si Si Si Si O Si O O O O O Si O O O O Hf O Hf Hf O O O O O O O O O Hf Hf O O O Hf O Hf O O O O Hf O Hf O O O Hf O Hf Hf O O O O Hf Hf Hf O Hf Hf O Hf O O O Hf Hf Hf O O O Hf O Hf O O O O O O O O Hf O O O Ti O O O O Ti O O O O Ti O O Ti O Ti O O Ti Ti Ti O O O", "tags": "101001111001011111000011000010001111110101010010000100011110101101010100221221221222211121211122222122112111212212211112111122121221112121111222111111111111111111111111", "positions_angstrom": [[2.892, 5.026, 10.219], [8.64, 5.703, 7.638], [2.408, 9.801, 9.172], [5.654, 4.928, 6.829], [6.681, 10.021, 8.938], [6.118, 0.998, 9.182], [10.177, 5.978, 13.407], [2.255, 7.282, 12.338], [1.575, 4.782, 9.317], [6.353, 4.644, 8.275], [8.553, 8.902, 7.52], [2.447, 3.094, 11.938], [1.719, 0.686, 8.619], [6.853, 10.426, 14.65], [5.527, 9.495, 11.553], [8.566, 1.01, 10.765], [4.796, 1.048, 10.087], [0.807, 1.208, 12.689], [2.967, 1.622, 6.05], [2.766, 3.223, 5.739], [8.082, 9.222, 9.017], [2.188, 3.916, 8.108], [7.434, 8.052, 10.016], [1.967, 1.566, 11.597], [8.873, 7.211, 5.491], [7.969, 4.474, 8.485], [9.904, 9.843, 5.479], [2.728, 4.519, 6.693], [0.287, 5.513, 14.844], [0.227, 0.651, 6.02], [0.451, 7.987, 6.861], [4.494, 1.259, 5.557], [9.412, 2.353, 11.225], [9.089, 10.29, 9.78], [8.383, 4.502, 10.037], [3.079, 8.343, 9.427], [1.465, 1.485, 10.024], [5.805, 6.942, 11.826], [8.563, 2.838, 6.097], [3.14, 0.474, 11.884], [8.208, 5.837, 6.068], [7.29, 1.709, 10.057], [2.876, 1.287, 7.644], [4.311, 0.054, 14.567], [8.455, 3.114, 7.711], [5.592, 3.574, 5.963], [9.719, 0.289, 14.99], [9.53, 8.482, 6.307], [0.432, 0.506, 7.636], [6.58, 5.996, 6.02], [1.726, 0.815, 5.358], [2.39, 7.78, 10.799], [4.114, 5.325, 6.954], [0.811, 6.047, 8.647], [7.326, 1.817, 5.682], [5.895, 8.121, 10.731], [4.046, 9.947, 17.967], [4.736, 0.407, 11.576], [3.3, 4.448, 11.674], [1.43, 6.865, 7.395], [5.627, 0.902, 14.225], [1.761, 5.754, 6.244], [9.582, 3.968, 10.992], [0.459, 4.065, 10.188], [8.563, 4.352, 5.412], [1.451, 9.784, 17.99], [5.712, 1.647, 7.796], [4.686, 8.113, 9.605], [5.797, 2.002, 6.225], [3.795, 6.439, 18.058], [2.737, 7.598, 8.025], [9.898, 2.016, 5.716], [8.211, 3.031, 21.829], [9.684, 10.03, 23.213], [1.062, 6.929, 17.681], [9.686, 3.03, 23.213], [1.847, 8.28, 22.11], [6.857, 8.109, 19.878], [0.48, 4.778, 23.581], [2.96, 6.53, 21.825], [6.156, 7.202, 14.911], [5.681, 6.532, 21.632], [8.539, 1.281, 23.642], [3.288, 4.78, 23.64], [8.209, 6.533, 21.829], [6.976, 4.856, 14.297], [2.85, 8.248, 18.261], [5.237, 6.396, 19.582], [0.48, 8.281, 23.584], [1.573, 8.217, 19.969], [5.68, 10.03, 21.632], [0.302, 6.627, 19.536], [9.072, 6.248, 18.467], [8.072, 10.097, 16.111], [0.434, 3.029, 21.625], [5.728, 1.28, 23.588], [2.962, 3.03, 21.825], [8.54, 8.282, 23.642], [4.434, 3.029, 23.215], [6.597, 3.28, 18.058], [7.098, 1.282, 22.117], [3.287, 1.281, 23.639], [0.693, 6.93, 12.592], [0.874, 1.788, 17.714], [7.099, 4.781, 22.115], [4.298, 8.253, 19.768], [5.085, 2.994, 19.478], [0.167, 10.202, 19.496], [0.431, 10.029, 21.626], [9.709, 4.768, 12.388], [0.432, 6.531, 21.626], [8.541, 4.783, 23.641], [5.382, 5.639, 13.293], [7.096, 8.282, 22.119], [1.849, 4.779, 22.11], [9.612, 1.358, 19.86], [2.867, 1.166, 18.127], [8.153, 1.692, 18.493], [7.962, 1.721, 16.479], [4.431, 10.03, 23.216], [6.993, 9.762, 17.937], [4.34, 4.726, 20.016], [1.118, 9.163, 15.404], [5.455, 9.98, 19.46], [1.848, 1.281, 22.109], [9.685, 6.531, 23.213], [8.43, 4.967, 16.338], [5.729, 4.78, 23.586], [8.716, 2.654, 14.041], [4.432, 6.529, 23.216], [5.684, 3.03, 21.631], [0.463, 3.002, 19.305], [4.296, 1.129, 19.767], [8.507, 0.314, 12.237], [3.287, 8.28, 23.638], [9.474, 10.461, 17.677], [0.48, 1.281, 23.581], [0.538, 4.291, 17.489], [6.396, 6.331, 17.73], [9.483, 8.473, 19.503], [4.738, 6.587, 16.282], [2.959, 10.031, 21.826], [8.208, 10.031, 21.829], [5.728, 8.28, 23.591], [2.887, 9.421, 14.92], [3.518, 8.169, 16.153], [5.936, 2.368, 14.907], [6.8, 1.231, 19.887], [5.554, 1.283, 12.649], [7.788, 6.484, 15.222], [1.194, 4.834, 19.962], [3.721, 2.893, 18.024], [4.24, 5.361, 14.938], [8.833, 6.832, 13.811], [9.617, 1.19, 13.378], [2.382, 0.684, 16.033], [3.06, 5.841, 12.583], [7.51, 3.194, 15.223], [6.97, 5.052, 19.968], [0.691, 0.133, 16.375], [4.835, 4.19, 12.047], [8.342, 7.999, 16.44], [8.041, 8.064, 18.451], [10.468, 5.635, 16.687], [7.682, 4.803, 18.32], [2.849, 8.354, 13.383], [9.008, 3.522, 18.828], [1.683, 1.27, 19.963]]}, "structure_after_r2SCAN": {"cell_angstrom": [10.5, 10.5, 29.0], "elements": "O O O Si O Si Si Si Si O O O Si O O Si O O Si O Si O O Si O Si O Si O Si O O O O O Si O O Si O Si O O O O O O Si O O O O O O O Si O Si Si Si Si O Si O O O O O Si O O O O Hf O Hf Hf O O O O O O O O O Hf Hf O O O Hf O Hf O O O O Hf O Hf O O O Hf O Hf Hf O O O O Hf Hf Hf O Hf Hf O Hf O O O Hf Hf Hf O O O Hf O Hf O O O O O O O O Hf O O O Ti O O O O Ti O O O O Ti O O Ti O Ti O O Ti Ti Ti O O O", "tags": "101001111001011111000011000010001111110101010010000100011110101101010100221221221222211121211122222122112111212212211112111122121221112121111222111111111111111111111111", "positions_angstrom": [[2.863, 5.021, 10.21], [8.64, 5.703, 7.638], [2.401, 9.799, 9.167], [5.654, 4.928, 6.829], [6.681, 10.021, 8.938], [6.107, 0.993, 9.175], [10.185, 5.979, 13.316], [2.279, 7.249, 12.282], [1.56, 4.774, 9.303], [6.353, 4.644, 8.275], [8.553, 8.902, 7.52], [2.447, 3.077, 11.926], [1.719, 0.686, 8.619], [6.918, 10.369, 14.547], [5.516, 9.46, 11.554], [8.55, 1.008, 10.731], [4.783, 1.012, 10.07], [0.813, 1.188, 12.651], [2.967, 1.622, 6.05], [2.766, 3.223, 5.739], [8.082, 9.222, 9.017], [2.188, 3.916, 8.108], [7.442, 8.053, 10.008], [1.98, 1.553, 11.58], [8.873, 7.211, 5.491], [7.969, 4.474, 8.485], [9.904, 9.843, 5.479], [2.728, 4.519, 6.693], [0.282, 5.511, 14.747], [0.227, 0.651, 6.02], [0.451, 7.987, 6.861], [4.494, 1.259, 5.557], [9.409, 2.335, 11.196], [9.093, 10.301, 9.751], [8.367, 4.494, 10.038], [3.096, 8.351, 9.406], [1.469, 1.487, 10.015], [5.81, 6.897, 11.76], [8.563, 2.838, 6.097], [3.144, 0.458, 11.879], [8.208, 5.837, 6.068], [7.276, 1.718, 10.04], [2.876, 1.287, 7.644], [4.389, -0.024, 14.494], [8.455, 3.114, 7.711], [5.592, 3.574, 5.963], [9.761, 0.218, 14.884], [9.53, 8.482, 6.307], [0.432, 0.506, 7.636], [6.58, 5.996, 6.02], [1.726, 0.815, 5.358], [2.422, 7.755, 10.759], [4.114, 5.325, 6.954], [0.811, 6.047, 8.647], [7.326, 1.817, 5.682], [5.9, 8.11, 10.705], [4.131, 9.878, 17.814], [4.736, 0.377, 11.559], [3.3, 4.424, 11.641], [1.43, 6.865, 7.395], [5.684, 0.852, 14.16], [1.761, 5.754, 6.244], [9.581, 3.945, 10.959], [0.438, 4.021, 10.132], [8.563, 4.352, 5.412], [1.533, 9.744, 17.882], [5.712, 1.647, 7.796], [4.705, 8.135, 9.565], [5.797, 2.002, 6.225], [3.809, 6.368, 17.948], [2.737, 7.598, 8.025], [9.898, 2.016, 5.716], [8.228, 2.956, 21.694], [9.702, 9.955, 23.079], [1.084, 6.874, 17.557], [9.703, 2.955, 23.079], [1.864, 8.205, 21.976], [6.88, 8.032, 19.755], [0.497, 4.703, 23.446], [2.977, 6.455, 21.691], [6.17, 7.129, 14.805], [5.698, 6.457, 21.497], [8.556, 1.206, 23.507], [3.305, 4.705, 23.505], [8.226, 6.458, 21.695], [7.025, 4.787, 14.184], [2.897, 8.189, 18.141], [5.251, 6.314, 19.462], [0.497, 8.206, 23.449], [1.601, 8.145, 19.837], [5.697, 9.955, 21.498], [0.34, 6.552, 19.409], [9.118, 6.159, 18.348], [8.14, 10.01, 15.988], [0.451, 2.954, 21.491], [5.745, 1.205, 23.454], [2.979, 2.955, 21.69], [8.557, 8.207, 23.508], [4.451, 2.954, 23.081], [6.649, 3.199, 17.899], [7.114, 1.206, 21.983], [3.304, 1.206, 23.504], [0.707, 6.92, 12.504], [0.936, 1.748, 17.562], [7.116, 4.706, 21.981], [4.324, 8.193, 19.646], [5.139, 2.908, 19.34], [0.218, 10.114, 19.365], [0.448, 9.954, 21.492], [9.731, 4.748, 12.341], [0.449, 6.456, 21.492], [8.558, 4.708, 23.506], [5.423, 5.568, 13.21], [7.112, 8.206, 21.984], [1.866, 4.703, 21.976], [9.654, 1.271, 19.719], [2.932, 1.098, 17.989], [8.193, 1.595, 18.372], [8.018, 1.623, 16.362], [4.448, 9.955, 23.082], [7.081, 9.702, 17.836], [4.377, 4.635, 19.868], [1.159, 9.088, 15.328], [5.491, 9.909, 19.327], [1.865, 1.206, 21.975], [9.702, 6.456, 23.078], [8.434, 4.897, 16.233], [5.746, 4.704, 23.451], [8.77, 2.634, 14.0], [4.449, 6.454, 23.081], [5.7, 2.954, 21.497], [0.497, 2.929, 19.165], [4.319, 1.051, 19.644], [8.476, 0.302, 12.194], [3.304, 8.205, 23.503], [9.565, 10.386, 17.537], [0.496, 1.206, 23.446], [0.551, 4.242, 17.354], [6.43, 6.267, 17.625], [9.513, 8.397, 19.364], [4.76, 6.499, 16.185], [2.976, 9.955, 21.691], [8.225, 9.956, 21.694], [5.744, 8.205, 23.456], [2.938, 9.374, 14.843], [3.565, 8.092, 16.04], [5.976, 2.307, 14.868], [6.818, 1.176, 19.752], [5.582, 1.268, 12.596], [7.806, 6.41, 15.096], [1.226, 4.761, 19.829], [3.812, 2.806, 17.863], [4.286, 5.264, 14.85], [8.833, 6.833, 13.689], [9.618, 1.16, 13.313], [2.44, 0.611, 15.898], [3.067, 5.807, 12.557], [7.55, 3.137, 15.182], [6.995, 4.964, 19.84], [0.738, 0.089, 16.255], [4.844, 4.154, 11.954], [8.376, 7.91, 16.336], [8.067, 7.968, 18.337], [10.479, 5.603, 16.589], [7.717, 4.714, 18.197], [2.881, 8.32, 13.312], [9.042, 3.434, 18.696], [1.713, 1.208, 19.819]]}, "run_times": ["melt and quench of 2 cells with the learned potential PET-MAD, 64 runs (168 atoms): 2,288 to 5,323 s each on 4 vCPUs (AMD EPYC, Intel Xeon).", "r²SCAN relaxation, 128 runs (168 atoms): 71 to 881 s each on 16 vCPUs (AMD EPYC, Intel Xeon).", "HSE06 single point, 4 runs (168 atoms): 429 to 846 s each on 16 vCPUs (AMD EPYC, Intel Xeon)."]}